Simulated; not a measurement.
{"property": "migration barrier of a dopant or an impurity", "host": "InP", "host_structure": "zinc-blende", "guest": "Al", "defect": "interstitial Al", "charge": 1, "unpaired_electrons": 0, "choice_of_charge": "A rough first look in r²SCAN tried the charges +3 and +1. This one was taken as the lowest of those over part of the gap. It needn't be the stable one at a given Fermi level.", "definition": "The highest point of the lowest path that was found on which the guest can travel without end in at least one direction, counted from the defect's lowest form (a form is a relaxed local minimum), at a fixed charge and spin. As for diffusion in equilibrium, the path needn't pass through that form, though a guest that starts there has to get out of it first. The guest may take a host atom's site while that atom stays beside it (within 3.3 Å for the lowest form, unless the path has a lower one, and about 4.7 Å on the way, or 0.3 Å more in the larger cell). It leaves out the energy to form the defect, and any trapping at others.", "method": "Plane-wave PAW DFT in our DFT code, on the host's r²SCAN lattice, with the supercell fixed and all atoms free. Forms were relaxed from many starts and joined by climbing-image elastic bands, in r²SCAN at 420 eV, in 64 sites with 2×2×2 k-points. The search then went on from its low forms and hops in 216 sites with one mean-value k-point. In all it took 119 relaxations and 88 bands in r²SCAN. r²SCAN's barrier is from single points on the deciding structures, at 520 eV with 2×2×2 k-points. HSE06's adds to each of those the change from r²SCAN to HSE06 in the 64-site cell, where both relaxed the forms and the bands. HSE06 had no search of its own. The barrier has no spin polarisation. Single points at 420 eV, with the searches' k-points, then tested the lowest form and the highest saddle against r²SCAN's triplet and, if that lay under 2.5 eV above, against a start with opposite spins. Warnings about magnetism can come from those. A charged cell has a uniform background, and no correction, which would nearly cancel in a barrier. There is no zero-point, thermal, spin–orbit or added dispersion term.", "known_errors": "Against measured barriers of interstitials, r²SCAN missed 13 in covalent semiconductors, mostly silicon, by 0.11 eV on average (at worst 0.75 too low); 5 of H, Li and He in TiO₂, SnO₂ and In₂O₃ by 0.42 eV on average (at worst 1.15 too low); and 10 loosely measured ones, most in nitrides, by 0.43 eV on average (at worst 1.15 too low). HSE06 did about as well. None was of a halogen or in HfO₂, ZrO₂ or Al₂O₃, and a measured barrier can include trapping or be along a harder direction. The search can miss a lower form or path. A second one, with other random starts and twice the effort, moved 3 of 97 barriers by over 0.1 eV. VASP, on the same structures, came within 0.02 eV of 18 r²SCAN barriers of closed-shell defects in hosts with a gap, on average, and 0.11 at worst.", "migration_barrier_eV": {"r2SCAN": 0.88, "HSE06": 0.89}, "r2SCAN_barrier_is_for_travel": "in all three dimensions", "directions": {"about": "These are r²SCAN's as relaxed, and those by extent count from form A. Directions and planes are in the conventional cell, and stand for their equivalents, which together may span more dimensions than one path does. All but the lowest had a lighter search, and so are upper bounds.", "r2SCAN_barriers_by_extent_of_travel_eV": {"in all three dimensions": 0.88}}, "path": {"about": "Structures and energies here are r²SCAN's as relaxed, before the final single points, and energies count from form A. A letter stands for all of a form's copies by symmetry, and a hop may be taken either way. Up to five of the lowest forms are listed, with those on the path. Other atoms than those named may lie well off their sites.", "forms": {"A": {"r2SCAN_energy_eV": 0.0, "is": "Al between the sites. Nearest to the guest are 4 P at 2.47 to 2.48 Å."}, "B": {"r2SCAN_energy_eV": 0.11, "is": "Al on a site of In, with a displaced In atom 2.7 Å from it. Nearest to the guest are 4 P at 2.37 to 2.49 Å and 1 In at 2.74 Å."}, "C": {"r2SCAN_energy_eV": 0.12, "is": "Al on a site of In, with a displaced In atom 3.0 Å from it. Nearest to the guest are 4 P at 2.38 to 2.51 Å."}, "D": {"r2SCAN_energy_eV": 0.24, "is": "Al 0.8 Å from a site of In, with a displaced In atom 2.5 Å from it. Nearest to the guest are 3 P at 2.36 to 2.37 Å and 1 In at 2.50 Å."}, "E": {"r2SCAN_energy_eV": 0.62, "is": "Al between the sites. Nearest to the guest are 3 P at 2.58 Å and 4 In at 2.80 to 2.82 Å."}}, "hops": [{"hop": 1, "between": ["B", "D"], "largest_moves": "In by 2.6 Å, P by 1.6 Å and Al by 0.8 Å", "r2SCAN_energies_along_it_eV": [0.11, 0.28, 0.57, 0.59, 0.58, 0.45, 0.3, 0.24]}, {"hop": 2, "between": ["D", "E"], "largest_moves": "Al by 1.6 Å, In by 1.4 Å and P by 1.2 Å", "r2SCAN_energies_along_it_eV": [0.24, 0.34, 0.64, 0.88, 0.76, 0.65, 0.63, 0.62], "is_the_highest": true}], "a_sequence_of_hops_that_repeats": [1, 2, 2, 1], "at_the_highest_saddle": "Nearest to the guest are 3 P at 2.46 Å and 1 In at 2.62 Å.", "r2SCAN_top_of_the_lowest_path_found_that_passes_through_A_as_relaxed_eV": 1.07}, "r2SCAN_as_relaxed_by_sites_in_the_supercell_eV": {"64": 1.01, "216": 0.88, "64, for the larger cell's form and saddle": 1.01}, "structures": {"about": "The cells are the host's r²SCAN ones. The atoms are those within 4.5 Å of the guest, in Å from it, as r²SCAN relaxed them. The saddle needn't lie beside the lowest form.", "space_group": "F-43m (216)", "conventional_cell_ang": [[5.907, 0.0, 0.0], [0.0, 5.907, 0.0], [0.0, 0.0, 5.907]], "supercell_ang": [[0.0, -17.722, 0.0], [-17.722, 0.0, 0.0], [0.0, 0.0, -17.722]], "lowest_form": ["Al 0.00 0.00 0.00", "P 1.42 1.43 1.42", "P 1.42 -1.42 -1.43", "P -1.43 -1.42 1.43", "P -1.43 1.43 -1.43", "In 0.00 -3.12 0.00", "In -3.12 0.00 0.00", "In 0.00 0.00 -3.12", "In 3.12 0.00 0.00", "In 0.00 0.00 3.12", "In 0.00 3.12 0.00"], "highest_saddle": ["Al 0.00 0.00 0.00", "P -0.49 -0.50 -2.35", "P -0.49 2.35 0.50", "P 2.36 -0.49 0.49", "In 1.51 1.51 -1.51", "In 1.04 -2.08 2.08", "In -2.08 1.04 2.08", "In -2.08 -2.08 -1.04", "P -3.41 -0.48 0.48", "P -0.47 -3.42 0.48", "P -0.47 -0.48 3.42", "In -1.94 1.01 -3.91", "In -1.94 3.91 -1.01", "In 1.02 -1.95 -3.91", "In 1.02 3.91 1.95", "In 3.91 1.01 1.95", "In 3.91 -1.95 -1.01"]}, "warnings_in_any_run_including_those_set_aside": {"cutoff_below_recommended": "The cutoff of 420 eV is below the recommended 500 eV.", "barrier_in_doubt": "The path is highest at an end point, so it has no barrier, to the accuracy of force_tolerance.", "neb_end_point": "The last end point has a residual force of 0.0557 eV/Å, so the barrier from this end point is underestimated.", "lost_moment": "An atom or the cell lost its initial magnetic moment."}, "run_times": ["a first look at one charge, with several r²SCAN relaxations side by side, in our DFT code (65 atoms): 477 s on 16 vCPUs (AMD EPYC).", "a stretch of the search, which is many r²SCAN relaxations and elastic bands, in our DFT code, 5 runs (65 atoms): 3,024 to 6,291 s each on 16 vCPUs (AMD EPYC).", "r²SCAN single point, in our DFT code, 2 runs (65 atoms): 48 s each on 16 vCPUs (AMD EPYC).", "a stretch of the search, which is many r²SCAN relaxations and elastic bands, in our DFT code, 2 runs (217 atoms): 1,154 to 6,711 s each on 32 vCPUs (AMD EPYC).", "r²SCAN single point, at the higher cutoff and on the finer mesh, in our DFT code, 4 runs (217 atoms): 375 to 508 s each on 16 vCPUs (AMD EPYC).", "relaxations in r²SCAN and then in HSE06, in our DFT code, 2 runs (65 atoms): 192 to 205 s each on 16 vCPUs (AMD EPYC).", "elastic bands in r²SCAN and then in HSE06, with their ends' relaxations, in our DFT code, 2 runs (65 atoms): 999 to 1,627 s each on 16 vCPUs (AMD EPYC).", "HSE06 single point, in our DFT code (65 atoms): 197 s on 16 vCPUs (AMD EPYC).", "r²SCAN single points that test a closed shell against spin-polarised states, in our DFT code (217 atoms): 580 s on 32 vCPUs (AMD EPYC).", "r²SCAN and HSE06 single points that test a closed shell against spin-polarised states, in our DFT code, 2 runs (65 atoms): 1,076 to 1,311 s each on 16 vCPUs (AMD EPYC)."]}